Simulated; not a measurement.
{"formula": "Fe3Ru", "space_group": "Pmmn", "property": "magnetic ground state among collinear orders", "method": {"name": "r²SCAN", "program": "dft", "known_error": "On metals of V to Ni other than oxides and halides in our tests, it told rightly whether a magnet has a net moment or is an antiferromagnet in 82 of 96, made strong magnets' net moments 14% too large on average, and gave moments to 13 of 22 that have no magnetic order. Its competing phases and elements may have used any of our builds. Put on one zero, their energies agreed within 0.13 meV per atom in nine of ten, but about one magnetic run in fifty ended in another state."}, "notes": ["The moments are spins alone, and a site's is that within a sphere whose radius is about 0.4 of its atom's shortest bond.", "A label such as Fe1 counts that element's sites, in the structure's order.", "r²SCAN puts the magnetic metals Cr, Fe and Co too low in energy beside many of their compounds, so one that has been made can seem unstable, most of all where that element is among its competing phases.", "Plain r²SCAN's moments in the antiferromagnetic metals that we tested were about right where the measured ones are large, but 1 to 2 μB too high where those are about 2 μB or less. Plain r²SCAN also gives moments, small or large, to many metals that have no magnetic order."], "caution": "Some of these results are doubtful; see the notes after them.", "values": {"magnetic_order": "antiferromagnetic", "kind_of_order_is_decided_in_this_method": true, "net_moment_μB_per_formula_unit": 0.0, "site_moments_μB": {"Fe1": [2.93, -2.93], "Fe2": [2.84, -2.84], "Ru": [0.15, -0.15]}, "list_of_orders": [{"order": "the ground state's order (spins opposed in none of the Fe2–Fe2 pairs at 2.43 Å, none at 2.54 Å, all of the Fe1–Ru pairs at 2.56 Å and none of the Fe1–Fe2 pairs at 2.63 Å)", "energy_meV_per_magnetic_atom": -44}, {"order": "parallel spins (1.1 μB on Ru)", "energy_meV_per_magnetic_atom": 0}, {"order": "spins opposed in none of the Fe2–Fe2 pairs at 2.43 Å, half at 2.54 Å, half of the Fe1–Ru pairs at 2.56 Å and none of the Fe1–Fe2 pairs at 2.63 Å (0.4 μB on Ru)", "energy_meV_per_magnetic_atom": 22}, {"order": "spins opposed in all of the Fe2–Fe2 pairs at 2.43 Å, all at 2.54 Å, none of the Fe1–Ru pairs at 2.56 Å and half of the Fe1–Fe2 pairs at 2.63 Å (0.4 μB on Ru)", "energy_meV_per_magnetic_atom": 131}]}, "structure": {"origin_choice": 2, "cell": {"a": 4.276, "b": 5.005, "c": 4.665}, "sites": [["Fe", "2a", 0.25, 0.25, 0.163], ["Fe", "4e", 0.25, 0.0082, 0.6418], ["Ru", "2b", 0.25, 0.75, 0.1227]], "relaxed_in": "r²SCAN", "starting_structure": "a calculated one from the Alexandria database"}, "ground_state": {"method": "r²SCAN", "program": "dft", "energy_above_hull_meV_per_atom": 150}, "notes_on_the_results": {"notes": ["By their coarse meshes of k-points, the list's energies can be several meV off.", "Spins are parallel out to 2.66 Å, and opposed in all of the Fe1–Fe2 pairs at 2.72 Å and in none of the Fe2–Fe2 pairs at 3.55 Å.", "This is the lowest state found from 62 collinear starts. The list's distances and energies, per Fe, are from rougher runs with fewer k-points, on the structure relaxed from parallel spins. With the two compared states relaxed and with the full k-points, this state lies 66 meV per Fe below parallel spins. The list leaves out further states, from +34 up."]}}